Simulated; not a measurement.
{"material": "amorphous Si₁O₀.₈N₀.₈ on Si₃Ge", "family": "amorphous insulators on silicon, germanium and other cubic channels", "design": {"channel": "Si3Ge", "host": "Si", "guest": null, "share": 0.2, "nitrogen": 0.5}, "what": "one periodic stack of amorphous Si₁O₀.₈N₀.₈ and Si₃Ge(001), with two interfaces", "formula": "Ge24N50O51Si119", "method": "A stack is periodic, with two abrupt interfaces on Si₃Ge(001), and has no native oxide, interlayer, hydrogen or fixed charge. The insulator has just enough extra anions to take the electrons of the faces' cut bonds. The channel is an unstrained, ordered cell of eight atoms, and not a random alloy. The insulator was melted and quenched between the faces by the learned potential PET-MAD, with every mass set to 25 u, under restraints that keep the channel whole, its back bonds free of anions, the anions apart and the film unpolarised. Then r²SCAN relaxed it for up to about eight steps at one k-point, with the channel's inner planes held, and lined up the two sides by the potentials at their atoms. The insulator's edges are medians over 5 cells of the glass alone, which PET-MAD quenched and r²SCAN relaxed. They are from PBE0 with 1/ε∞ of exact exchange, in one snapshot of PET-MAD's zero-point and 300 K vibrations. The channel's edges are HSE06's at r²SCAN's lattice, with the valence edge raised as spin–orbit coupling raises r²SCAN's. The code is our DFT code, but for the channel's lattice and spin–orbit shift and the glass's ε∞, which are VASP's.", "check_against_measurements": {"summary": "This method failed its check, against internal photoemission from one group on 12 channels and photoemission from seven groups on silicon. Between channels, a change in the insulator's conduction edge over the channel's valence edge was 0.68 eV off (root mean square), where 0.5 was allowed and predicting no change gives 0.70. A change of insulator was 0.69 eV off for electrons, against 0.64, and 0.87 for holes, against 0.92. Without silica, both were about twice as far off as predicting no change. Against internal photoemission, the conduction edges of insulators other than silica lay 0.5 eV too low on silicon, on average, and 0.5 eV too high on germanium. Barriers for holes were 0.7 eV too high on average, and Al₂O₃'s and HfO₂'s on silicon 0.9 to 2.3 eV too high. Nine of the alloy channels weren't compared, SiGe among them. The channel's gap, which the barrier for electrons subtracts, is unchecked, as are the density, the permittivity and the bonds.", "properties": {}}, "caveats": ["The potential feels no long-range field, and it sets where the ions near the interface end up, and so the interface's dipole. Melting eight pairs again in r²SCAN moved their mean barriers by up to 0.7 eV, and the standard errors leave that out.", "A stack has a gap if r²SCAN gives it over 0.3 eV at its one k-point. The others are averaged in, and the mean is unsound if they are the majority.", "By our own rule, a cell is partly crystallised if its cations' strongest Bragg peak is over half a perfect crystal's. Glassy ones have 0.15 to 0.4 of it, and some lie between.", "The hybrid's gaps of these glasses can miss those of real films by about 2 eV either way. Silica's is 9.9 eV against a measured 8.9 (Afanas'ev and Stesmans, 2000)."], "against_photoemission": "This very pair wasn't compared. In the check's SiO₂ on Si, the insulator's conduction edge over the channel's valence edge is 0.11 eV below the median of 3 series of measurements (whose values span 0.2 eV), and the barrier for holes is 1.13 eV above the median of 5 series of measurements (whose values span 0.5 eV). Nitrogen moves the valence edge, and this design may miss by another amount.", "this_stack": {"electron_barrier_ev": 1.123, "hole_barrier_ev": 4.39, "r2scan_gap_at_one_k_point_ev": 0.633}, "mean_of_all_stacks": {"electron_barrier_ev": null, "hole_barrier_ev": null, "percent_with_a_gap": 20.0}, "partly_crystallised": false, "strongest_bragg_peak_of_the_cations": 0.206, "mean_atom_of_the_channel_faces": {"bonds_to_insulator_anions": 1.938, "bonds_to_insulator_cations": 0.25, "bonds_along_the_face": 0.0, "share_with_under_four_bonds": 0.062}, "largest_force_left_ev_angstrom": 0.114, "quench_ps": 13.8, "structure_from_learned_potential": {"lattice_angstrom": [[10.99, 0.0, 0.0], [0.0, 10.99, 0.0], [0.0, 0.0, 32.624]], "sites_fractional": [["Si", 0.9844, 0.9708, 0.4196], ["Si", 0.2663, 0.2972, 0.4276], ["Si", 0.9889, 0.4866, 0.4179], ["Si", 0.2947, 0.7567, 0.426], ["Si", 0.5037, 0.976, 0.4196], ["Si", 0.8136, 0.2407, 0.4263], ["Si", 0.5033, 0.4551, 0.4297], ["Si", 0.7725, 0.7845, 0.4071], ["Ge", 0.1377, 0.3861, 0.3763], ["Si", 0.3727, 0.1309, 0.3883], ["Ge", 0.1406, 0.8638, 0.383], ["Si", 0.4066, 0.6189, 0.3844], ["Ge", 0.6439, 0.3508, 0.3866], ["Si", 0.9033, 0.1234, 0.3761], ["Ge", 0.6202, 0.8766, 0.3691], ["Si", 0.8853, 0.6307, 0.3767], ["Si", 0.0117, 0.2585, 0.3353], ["Ge", 0.2541, 0.0057, 0.34], ["Si", 0.0103, 0.752, 0.3363], ["Ge", 0.2654, 0.5145, 0.3375], ["Si", 0.5025, 0.2447, 0.3411], ["Ge", 0.7592, 0.0116, 0.3347], ["Si", 0.4959, 0.7434, 0.3343], ["Ge", 0.7493, 0.4966, 0.3394], ["Si", 0.1236, 0.1264, 0.2948], ["Si", 0.3764, 0.3736, 0.2948], ["Si", 0.1236, 0.6264, 0.2948], ["Si", 0.3764, 0.8736, 0.2948], ["Si", 0.6236, 0.1264, 0.2948], ["Si", 0.8764, 0.3736, 0.2948], ["Si", 0.6236, 0.6264, 0.2948], ["Si", 0.8764, 0.8736, 0.2948], ["Si", 0.9986, 0.0014, 0.2536], ["Si", 0.2514, 0.2486, 0.2536], ["Si", 0.9986, 0.5014, 0.2536], ["Si", 0.2514, 0.7486, 0.2536], ["Si", 0.4986, 0.0014, 0.2536], ["Si", 0.7514, 0.2486, 0.2536], ["Si", 0.4986, 0.5014, 0.2536], ["Si", 0.7514, 0.7486, 0.2536], ["Ge", 0.1236, 0.3736, 0.2115], ["Si", 0.3764, 0.1264, 0.2115], ["Ge", 0.1236, 0.8736, 0.2115], ["Si", 0.3764, 0.6264, 0.2115], ["Ge", 0.6236, 0.3736, 0.2115], ["Si", 0.8764, 0.1264, 0.2115], ["Ge", 0.6236, 0.8736, 0.2115], ["Si", 0.8764, 0.6264, 0.2115], ["Si", 0.9986, 0.2486, 0.1684], ["Ge", 0.2514, 0.0014, 0.1684], ["Si", 0.9986, 0.7486, 0.1684], ["Ge", 0.2514, 0.5014, 0.1684], ["Si", 0.4986, 0.2486, 0.1684], ["Ge", 0.7514, 0.0014, 0.1684], ["Si", 0.4986, 0.7486, 0.1684], ["Ge", 0.7514, 0.5014, 0.1684], ["Si", 0.1236, 0.1264, 0.1263], ["Si", 0.3764, 0.3736, 0.1263], ["Si", 0.1236, 0.6264, 0.1263], ["Si", 0.3764, 0.8736, 0.1263], ["Si", 0.6236, 0.1264, 0.1263], ["Si", 0.8764, 0.3736, 0.1263], ["Si", 0.6236, 0.6264, 0.1263], ["Si", 0.8764, 0.8736, 0.1263], ["Si", 0.996, 0.0067, 0.0864], ["Si", 0.2556, 0.2474, 0.0829], ["Si", 0.998, 0.4993, 0.0787], ["Si", 0.2473, 0.7509, 0.0872], ["Si", 0.4922, 0.0027, 0.0844], ["Si", 0.7448, 0.2605, 0.0847], ["Si", 0.4965, 0.4981, 0.0847], ["Si", 0.7522, 0.7458, 0.0848], ["Ge", 0.1362, 0.3644, 0.0362], ["Si", 0.377, 0.1235, 0.0374], ["Ge", 0.1086, 0.8631, 0.0465], ["Si", 0.3773, 0.6364, 0.0472], ["Ge", 0.6083, 0.3667, 0.0386], ["Si", 0.8813, 0.1444, 0.0461], ["Ge", 0.618, 0.8706, 0.046], ["Si", 0.8598, 0.6276, 0.0355], ["Si", 0.0285, 0.2084, 0.9954], ["Ge", 0.224, 0.9933, 0.0014], ["Si", 0.9526, 0.7959, 0.999], ["Ge", 0.2523, 0.5289, 0.999], ["Si", 0.5258, 0.2068, 0.9897], ["Ge", 0.7457, 0.0132, 0.012], ["Si", 0.5039, 0.7468, 0.0001], ["Ge", 0.6991, 0.522, 0.9928], ["O", 0.2405, 0.7582, 0.7478], ["N", 0.2884, 0.7049, 0.6607], ["N", 0.0515, 0.509, 0.4678], ["O", 0.127, 0.4549, 0.6623], ["Si", 0.3142, 0.3815, 0.7598], ["Si", 0.2309, 0.6314, 0.7737], ["N", 0.9718, 0.3817, 0.7266], ["O", 0.9986, 0.2849, 0.6293], ["N", 0.979, 0.2869, 0.9525], ["N", 0.1198, 0.1146, 0.685], ["N", 0.7921, 0.7643, 0.8859], ["N", 0.3521, 0.5196, 0.9542], ["Si", 0.0596, 0.3416, 0.9118], ["N", 0.2944, 0.1492, 0.8217], ["N", 0.0362, 0.8194, 0.9516], ["O", 0.7432, 0.6173, 0.5218], ["N", 0.0754, 0.6895, 0.6169], ["N", 0.6531, 0.8657, 0.6559], ["Si", 0.3377, 0.3024, 0.6748], ["O", 0.4163, 0.9352, 0.5281], ["N", 0.8382, 0.6104, 0.7598], ["Si", 0.4503, 0.1094, 0.8237], ["N", 0.2506, 0.283, 0.629], ["O", 0.8318, 0.5637, 0.8449], ["Si", 0.0546, 0.3512, 0.7747], ["O", 0.2655, 0.9583, 0.6416], ["Si", 0.1216, 0.3616, 0.6229], ["N", 0.598, 0.9757, 0.4643], ["N", 0.5207, 0.6017, 0.8022], ["O", 0.718, 0.0087, 0.8745], ["Si", 0.2608, 0.9954, 0.8078], ["Si", 0.5586, 0.4791, 0.6804], ["O", 0.8085, 0.9489, 0.6009], ["O", 0.4452, 0.8797, 0.6917], ["Si", 0.7166, 0.6381, 0.7254], ["N", 0.2798, 0.6539, 0.823], ["Si", 0.1228, 0.717, 0.6644], ["Si", 0.9808, 0.6741, 0.7516], ["N", 0.402, 0.4475, 0.6754], ["N", 0.4474, 0.2066, 0.6522], ["N", 0.2009, 0.6629, 0.9008], ["O", 0.3641, 0.0898, 0.5814], ["Si", 0.9976, 0.1598, 0.6558], ["N", 0.1991, 0.3659, 0.7958], ["Si", 0.6239, 0.6633, 0.5522], ["O", 0.1579, 0.441, 0.9205], ["Si", 0.4549, 0.6372, 0.9409], ["Si", 0.1759, 0.731, 0.8549], ["N", 0.0204, 0.7222, 0.8453], ["N", 0.7507, 0.4445, 0.9496], ["O", 0.0841, 0.5899, 0.7757], ["Si", 0.4338, 0.2653, 0.8991], ["Si", 0.1276, 0.9839, 0.6563], ["O", 0.9987, 0.7416, 0.4924], ["Si", 0.4264, 0.6203, 0.8391], ["N", 0.5367, 0.6147, 0.6517], ["N", 0.8067, 0.8834, 0.5029], ["O", 0.4155, 0.8646, 0.4478], ["O", 0.8963, 0.931, 0.8282], ["O", 0.1593, 0.2759, 0.4633], ["Si", 0.6623, 0.4575, 0.5119], ["Si", 0.6603, 0.712, 0.6443], ["O", 0.1201, 0.6166, 0.9809], ["O", 0.7601, 0.6488, 0.6761], ["O", 0.7189, 0.7098, 0.4473], ["Si", 0.3819, 0.5857, 0.6497], ["Si", 0.8024, 0.892, 0.8647], ["O", 0.6312, 0.3687, 0.6553], ["Si", 0.3583, 0.8469, 0.6523], ["Si", 0.9079, 0.225, 0.7342], ["O", 0.8604, 0.1801, 0.8486], ["O", 0.865, 0.1297, 0.5554], ["N", 0.5835, 0.6304, 0.9745], ["Si", 0.9254, 0.0149, 0.5803], ["O", 0.6409, 0.766, 0.7311], ["O", 0.8857, 0.174, 0.688], ["N", 0.0423, 0.1966, 0.7611], ["N", 0.5838, 0.768, 0.5156], ["N", 0.8017, 0.1451, 0.4715], ["O", 0.4231, 0.8484, 0.6063], ["Si", 0.0347, 0.3516, 0.4748], ["N", 0.1673, 0.8899, 0.8317], ["Si", 0.6446, 0.1346, 0.7507], ["Si", 0.8229, 0.5, 0.8012], ["O", 0.6814, 0.7069, 0.5947], ["N", 0.8634, 0.9231, 0.9837], ["Si", 0.113, 0.6417, 0.4878], ["Si", 0.1434, 0.8689, 0.7383], ["O", 0.6958, 0.4268, 0.7949], ["Si", 0.5963, 0.2244, 0.6655], ["Si", 0.4443, 0.966, 0.5758], ["Si", 0.6812, 0.9833, 0.6218], ["O", 0.9165, 0.3776, 0.8903], ["O", 0.0234, 0.9753, 0.4693], ["N", 0.3842, 0.3756, 0.4442], ["O", 0.7642, 0.2113, 0.9206], ["Si", 0.2889, 0.5147, 0.9066], ["O", 0.4568, 0.3751, 0.773], ["O", 0.2919, 0.5244, 0.7459], ["N", 0.2762, 0.2701, 0.7228], ["N", 0.031, 0.6362, 0.7011], ["O", 0.9767, 0.2888, 0.5147], ["O", 0.4094, 0.9655, 0.8151], ["O", 0.1077, 0.4486, 0.5836], ["Si", 0.1126, 0.5957, 0.582], ["N", 0.0924, 0.2675, 0.8655], ["O", 0.9661, 0.6095, 0.9156], ["N", 0.9366, 0.3863, 0.806], ["O", 0.9263, 0.0266, 0.909], ["O", 0.4955, 0.1682, 0.8671], ["N", 0.2087, 0.0044, 0.7558], ["N", 0.7352, 0.3378, 0.524], ["N", 0.4162, 0.7799, 0.9591], ["N", 0.4317, 0.5931, 0.8889], ["Si", 0.1693, 0.1448, 0.7333], ["Si", 0.4484, 0.4595, 0.5759], ["O", 0.3529, 0.5432, 0.5996], ["Si", 0.0316, 0.4862, 0.6972], ["N", 0.6158, 0.5175, 0.7268], ["O", 0.7855, 0.1829, 0.7583], ["O", 0.5855, 0.9985, 0.5836], ["Si", 0.7566, 0.9935, 0.4666], ["N", 0.4593, 0.2537, 0.947], ["O", 0.5933, 0.4908, 0.4697], ["O", 0.0029, 0.9288, 0.5491], ["Si", 0.8387, 0.2284, 0.5181], ["Si", 0.3727, 0.214, 0.6065], ["Si", 0.5913, 0.8815, 0.7045], ["N", 0.3316, 0.3576, 0.8746], ["N", 0.5592, 0.5212, 0.55], ["O", 0.4333, 0.3174, 0.5743], ["N", 0.2336, 0.6958, 0.4656], ["N", 0.1043, 0.8597, 0.6866], ["N", 0.0178, 0.0409, 0.6225], ["N", 0.8323, 0.9218, 0.4244], ["Si", 0.9662, 0.8814, 0.5036], ["Si", 0.018, 0.8521, 0.8169], ["N", 0.92, 0.3517, 0.4368], ["O", 0.1479, 0.6235, 0.5366], ["N", 0.0116, 0.8237, 0.764], ["Si", 0.8994, 0.6626, 0.8746], ["Si", 0.8148, 0.1109, 0.89], ["Si", 0.5657, 0.4815, 0.7767], ["Si", 0.2317, 0.2827, 0.8411], ["Si", 0.0863, 0.6771, 0.9367], ["Si", 0.8348, 0.3358, 0.9355], ["O", 0.5965, 0.2251, 0.715], ["O", 0.6339, 0.0001, 0.7299], ["O", 0.6773, 0.1171, 0.6447], ["O", 0.6352, 0.1059, 0.9839], ["Si", 0.9471, 0.2968, 0.8479], ["N", 0.0871, 0.0705, 0.9747], ["Si", 0.502, 0.881, 0.4925], ["Si", 0.7289, 0.7506, 0.4941], ["Si", 0.9821, 0.9671, 0.9518], ["O", 0.5592, 0.1406, 0.7909]]}, "structure_after_r2scan": {"lattice_angstrom": [[10.99, 0.0, 0.0], [0.0, 10.99, 0.0], [0.0, 0.0, 32.624]], "sites_fractional": [["Si", 0.9785, 0.9694, 0.4205], ["Si", 0.2601, 0.2959, 0.4279], ["Si", 0.9806, 0.4857, 0.4186], ["Si", 0.2847, 0.752, 0.4258], ["Si", 0.4965, 0.975, 0.4194], ["Si", 0.8057, 0.2401, 0.4259], ["Si", 0.4946, 0.4539, 0.4291], ["Si", 0.7657, 0.7831, 0.4075], ["Ge", 0.1309, 0.3866, 0.377], ["Si", 0.3672, 0.1311, 0.389], ["Ge", 0.1356, 0.8632, 0.3835], ["Si", 0.4016, 0.6179, 0.3852], ["Ge", 0.6385, 0.3514, 0.3868], ["Si", 0.8997, 0.1227, 0.377], ["Ge", 0.6144, 0.876, 0.3693], ["Si", 0.8813, 0.6311, 0.377], ["Si", 0.0085, 0.2563, 0.3353], ["Ge", 0.2526, 0.0041, 0.3398], ["Si", 0.0083, 0.7501, 0.3363], ["Ge", 0.2626, 0.5123, 0.3373], ["Si", 0.5, 0.2431, 0.3408], ["Ge", 0.7582, 0.0095, 0.3349], ["Si", 0.4921, 0.7403, 0.3342], ["Ge", 0.7473, 0.4954, 0.3391], ["Si", 0.1236, 0.1264, 0.2948], ["Si", 0.3764, 0.3736, 0.2948], ["Si", 0.1236, 0.6264, 0.2948], ["Si", 0.3764, 0.8736, 0.2948], ["Si", 0.6236, 0.1264, 0.2948], ["Si", 0.8764, 0.3736, 0.2948], ["Si", 0.6236, 0.6264, 0.2948], ["Si", 0.8764, 0.8736, 0.2948], ["Si", 0.9986, 0.0014, 0.2536], ["Si", 0.2514, 0.2486, 0.2536], ["Si", 0.9986, 0.5014, 0.2536], ["Si", 0.2514, 0.7486, 0.2536], ["Si", 0.4986, 0.0014, 0.2536], ["Si", 0.7514, 0.2486, 0.2536], ["Si", 0.4986, 0.5014, 0.2536], ["Si", 0.7514, 0.7486, 0.2536], ["Ge", 0.1236, 0.3736, 0.2115], ["Si", 0.3764, 0.1264, 0.2115], ["Ge", 0.1236, 0.8736, 0.2115], ["Si", 0.3764, 0.6264, 0.2115], ["Ge", 0.6236, 0.3736, 0.2115], ["Si", 0.8764, 0.1264, 0.2115], ["Ge", 0.6236, 0.8736, 0.2115], ["Si", 0.8764, 0.6264, 0.2115], ["Si", 0.9986, 0.2486, 0.1684], ["Ge", 0.2514, 0.0014, 0.1684], ["Si", 0.9986, 0.7486, 0.1684], ["Ge", 0.2514, 0.5014, 0.1684], ["Si", 0.4986, 0.2486, 0.1684], ["Ge", 0.7514, 0.0014, 0.1684], ["Si", 0.4986, 0.7486, 0.1684], ["Ge", 0.7514, 0.5014, 0.1684], ["Si", 0.1236, 0.1264, 0.1263], ["Si", 0.3764, 0.3736, 0.1263], ["Si", 0.1236, 0.6264, 0.1263], ["Si", 0.3764, 0.8736, 0.1263], ["Si", 0.6236, 0.1264, 0.1263], ["Si", 0.8764, 0.3736, 0.1263], ["Si", 0.6236, 0.6264, 0.1263], ["Si", 0.8764, 0.8736, 0.1263], ["Si", 0.9948, 0.0099, 0.0864], ["Si", 0.2522, 0.251, 0.0836], ["Si", 0.9945, 0.5017, 0.0791], ["Si", 0.2463, 0.751, 0.0879], ["Si", 0.4911, 0.0032, 0.085], ["Si", 0.7412, 0.264, 0.0852], ["Si", 0.4933, 0.4996, 0.085], ["Si", 0.7485, 0.7487, 0.0849], ["Ge", 0.1312, 0.3673, 0.0367], ["Si", 0.3742, 0.1269, 0.0391], ["Ge", 0.1011, 0.856, 0.0475], ["Si", 0.3751, 0.6389, 0.047], ["Ge", 0.6037, 0.3682, 0.0385], ["Si", 0.8764, 0.1475, 0.0468], ["Ge", 0.6136, 0.8712, 0.0456], ["Si", 0.8536, 0.6282, 0.0358], ["Si", 0.0211, 0.2136, 0.9971], ["Ge", 0.207, 0.0056, 0.0094], ["Si", 0.9425, 0.7975, 0.0003], ["Ge", 0.2464, 0.531, 0.0003], ["Si", 0.5198, 0.2082, 0.9911], ["Ge", 0.7403, 0.0169, 0.0139], ["Si", 0.4985, 0.7485, 0.9999], ["Ge", 0.6938, 0.5234, 0.9943], ["O", 0.2232, 0.7533, 0.7478], ["N", 0.2729, 0.6994, 0.6605], ["N", 0.0447, 0.5064, 0.4687], ["O", 0.1128, 0.4473, 0.6635], ["Si", 0.298, 0.3776, 0.7596], ["Si", 0.2149, 0.6271, 0.7739], ["N", 0.9557, 0.3774, 0.7272], ["O", 0.9836, 0.2813, 0.6297], ["N", 0.9722, 0.2901, 0.9537], ["N", 0.1033, 0.1087, 0.6851], ["N", 0.7755, 0.7602, 0.8864], ["N", 0.3425, 0.5211, 0.9544], ["Si", 0.0496, 0.3421, 0.9123], ["N", 0.2798, 0.1447, 0.8216], ["N", 0.0298, 0.8215, 0.9532], ["O", 0.7376, 0.6171, 0.5231], ["N", 0.0563, 0.6836, 0.6179], ["N", 0.6407, 0.8601, 0.6564], ["Si", 0.3218, 0.298, 0.6745], ["O", 0.4056, 0.9281, 0.5279], ["N", 0.8224, 0.6046, 0.7603], ["Si", 0.4351, 0.1037, 0.8242], ["N", 0.2357, 0.2789, 0.6286], ["O", 0.8194, 0.5601, 0.8456], ["Si", 0.039, 0.3459, 0.7753], ["O", 0.2506, 0.9527, 0.6428], ["Si", 0.1065, 0.3577, 0.6229], ["N", 0.5901, 0.9721, 0.4648], ["N", 0.5037, 0.5974, 0.8021], ["O", 0.7105, 0.0071, 0.8778], ["Si", 0.2457, 0.9922, 0.8075], ["Si", 0.5427, 0.474, 0.6809], ["O", 0.7953, 0.9461, 0.6015], ["O", 0.4312, 0.8741, 0.6916], ["Si", 0.701, 0.6314, 0.7255], ["N", 0.2639, 0.6506, 0.823], ["Si", 0.107, 0.7119, 0.6647], ["Si", 0.9652, 0.6692, 0.7522], ["N", 0.3862, 0.4429, 0.6757], ["N", 0.4314, 0.203, 0.6519], ["N", 0.1883, 0.6643, 0.9011], ["O", 0.3494, 0.0831, 0.5818], ["Si", 0.9826, 0.1549, 0.6554], ["N", 0.1841, 0.3608, 0.7957], ["Si", 0.6143, 0.6589, 0.5513], ["O", 0.147, 0.4433, 0.9194], ["Si", 0.4479, 0.6367, 0.9417], ["Si", 0.161, 0.7288, 0.8552], ["N", 0.0055, 0.7206, 0.8461], ["N", 0.7439, 0.4454, 0.9506], ["O", 0.0683, 0.5861, 0.7765], ["Si", 0.4221, 0.26, 0.9], ["Si", 0.112, 0.9784, 0.6564], ["O", 0.9887, 0.7379, 0.4928], ["Si", 0.4108, 0.6174, 0.8392], ["N", 0.5215, 0.6103, 0.6529], ["N", 0.7975, 0.8824, 0.5037], ["O", 0.4071, 0.862, 0.4475], ["O", 0.8809, 0.9278, 0.8289], ["O", 0.1532, 0.2738, 0.4644], ["Si", 0.6523, 0.4511, 0.5115], ["Si", 0.6449, 0.7061, 0.6444], ["O", 0.1126, 0.615, 0.981], ["O", 0.744, 0.6415, 0.6763], ["O", 0.7154, 0.7066, 0.4481], ["Si", 0.3674, 0.5802, 0.6492], ["Si", 0.7872, 0.8885, 0.8655], ["O", 0.6166, 0.3627, 0.657], ["Si", 0.3436, 0.8408, 0.6522], ["Si", 0.8931, 0.2208, 0.7339], ["O", 0.8499, 0.1771, 0.8501], ["O", 0.8552, 0.1265, 0.5557], ["N", 0.5758, 0.6293, 0.9752], ["Si", 0.9122, 0.0097, 0.5797], ["O", 0.6261, 0.7598, 0.7313], ["O", 0.8709, 0.17, 0.6878], ["N", 0.0267, 0.1921, 0.7609], ["N", 0.5747, 0.764, 0.5153], ["N", 0.793, 0.1442, 0.4719], ["O", 0.4078, 0.8431, 0.6064], ["Si", 0.0277, 0.3486, 0.4749], ["N", 0.1521, 0.8864, 0.8312], ["Si", 0.6287, 0.1285, 0.7509], ["Si", 0.8075, 0.4953, 0.8022], ["O", 0.6664, 0.7001, 0.5951], ["N", 0.858, 0.9264, 0.9853], ["Si", 0.1045, 0.6398, 0.4876], ["Si", 0.1268, 0.8645, 0.7384], ["O", 0.6793, 0.4237, 0.7963], ["Si", 0.5795, 0.2186, 0.6658], ["Si", 0.4305, 0.9599, 0.5754], ["Si", 0.6674, 0.978, 0.6222], ["O", 0.906, 0.3775, 0.8911], ["O", 0.0163, 0.9726, 0.4706], ["N", 0.375, 0.3778, 0.4455], ["O", 0.7571, 0.2104, 0.9223], ["Si", 0.2767, 0.5192, 0.9076], ["O", 0.4405, 0.3709, 0.7731], ["O", 0.2747, 0.5203, 0.7459], ["N", 0.2604, 0.2654, 0.7227], ["N", 0.0162, 0.6308, 0.7018], ["O", 0.9686, 0.2855, 0.5149], ["O", 0.3935, 0.9607, 0.8147], ["O", 0.0908, 0.4473, 0.5846], ["Si", 0.0936, 0.5943, 0.5816], ["N", 0.0812, 0.2672, 0.866], ["O", 0.9542, 0.613, 0.9169], ["N", 0.9212, 0.3816, 0.8066], ["O", 0.9236, 0.0309, 0.9111], ["O", 0.4796, 0.1589, 0.8679], ["N", 0.1926, 0.0001, 0.7557], ["N", 0.7276, 0.3354, 0.5261], ["N", 0.4116, 0.7802, 0.9584], ["N", 0.4185, 0.5944, 0.889], ["Si", 0.1534, 0.1406, 0.7332], ["Si", 0.4357, 0.4543, 0.574], ["O", 0.3426, 0.5366, 0.5995], ["Si", 0.0146, 0.4812, 0.6973], ["N", 0.6004, 0.5114, 0.7275], ["O", 0.7698, 0.178, 0.7577], ["O", 0.5708, 0.9929, 0.5847], ["Si", 0.7488, 0.9921, 0.4667], ["N", 0.4544, 0.2521, 0.9473], ["O", 0.5865, 0.4883, 0.4698], ["O", 0.9916, 0.9222, 0.5498], ["Si", 0.8304, 0.2257, 0.5178], ["Si", 0.3578, 0.2091, 0.6058], ["Si", 0.5771, 0.8754, 0.7047], ["N", 0.3216, 0.3522, 0.8746], ["N", 0.5497, 0.5161, 0.5501], ["O", 0.4178, 0.312, 0.5737], ["N", 0.2267, 0.6972, 0.4673], ["N", 0.0881, 0.8546, 0.6868], ["N", 0.0039, 0.0364, 0.6224], ["N", 0.8268, 0.9194, 0.4256], ["Si", 0.9564, 0.8778, 0.5035], ["Si", 0.0022, 0.8485, 0.8171], ["N", 0.9117, 0.3512, 0.4378], ["O", 0.1365, 0.6219, 0.5373], ["N", 0.9953, 0.8191, 0.7643], ["Si", 0.8854, 0.6603, 0.8757], ["Si", 0.8088, 0.1092, 0.8924], ["Si", 0.5496, 0.4769, 0.7772], ["Si", 0.2202, 0.2801, 0.8416], ["Si", 0.0758, 0.679, 0.9379], ["Si", 0.8263, 0.3356, 0.9371], ["O", 0.5763, 0.2168, 0.7155], ["O", 0.619, 0.9927, 0.7309], ["O", 0.6613, 0.1113, 0.6456], ["O", 0.6296, 0.1082, 0.9853], ["Si", 0.9348, 0.2949, 0.8492], ["N", 0.0812, 0.0746, 0.9771], ["Si", 0.4928, 0.8768, 0.4918], ["Si", 0.7217, 0.7487, 0.4945], ["Si", 0.9773, 0.9696, 0.954], ["O", 0.5456, 0.1341, 0.7917]]}, "definitions": "The barrier for holes is the channel's valence edge less the insulator's, and that for electrons is the insulator's conduction edge less the channel's. By our own rule, the glass's valence edge passes over one filled level for every 20 anions, which in oxides usually puts it 0.2 to 0.7 eV under the highest, and with nitrogen can put it further. Its conduction edge passes over up to as many empty levels that are spread over fewer than ten atoms.", "notes_on_the_results": {"why_null": "Most of this design's stacks have no gap, so charge can cross their interfaces and pin the line-up. The mean barriers are left null, as are those of each stack with no gap."}, "run_times": ["r²SCAN and HSE06 on the channel's crystal in our DFT code (8 atoms): 120 s on 16 vCPUs (Intel Xeon).", "melt, quench and vibrations of the glass with PET-MAD, 6 runs (125 atoms): 1,807 to 3,124 s each on 4 vCPUs (AMD EPYC).", "r²SCAN relaxation of the glass in our DFT code, 5 runs (125 atoms): 89 to 434 s each on 16 vCPUs (AMD EPYC).", "levels of the glass in our DFT code, once with HSE06 and twice with dielectric-dependent PBE0, 5 runs (125 atoms): 281 to 481 s each on 16 vCPUs (AMD EPYC, Intel Xeon).", "r²SCAN relaxation of the glass in our DFT code, with no result: 279 s on 16 vCPUs (AMD EPYC).", "melt and quench of the insulator on the channel with PET-MAD, 10 runs (244 atoms): 1,077 to 2,234 s each on 16 vCPUs (AMD EPYC).", "r²SCAN relaxation of the stack in our DFT code, 10 runs (244 atoms): 136 to 383 s each on 16 vCPUs (Intel Xeon)."]}